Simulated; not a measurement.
{"formula": "CaZrTi2O7", "space_group": "P-1", "property": "orbital make-up of the electronic states", "method": {"name": "r²SCAN, with Löwdin's projections of the states", "program": "our DFT code", "known_error": "In our tests on 61 crystals, our DFT code and VASP agreed within 0.05 eV on a centre and 1 point on a share nine times in ten, but another choice of orbitals often changes a share by 10 to 60% of itself, and typically moves a centre by 0.1 eV, or by 0.3 for an early metal's d and 0.7 for a metal's p."}, "notes": ["Our DFT code projects the states on free atoms' orbitals, made orthogonal by Löwdin's method, and our own script averages over energy, so counts and shares are approximate.", "A shell's centre is the mean energy of the middle 80% of its filled states, over all its element's atoms, and its marks are the means around their 10% and 90% points. Its count includes its share of the bonds, so a formally empty shell has one too.", "What a shell has below the lowest energy that is counted, as in the 2s bands of N, O and F, is left out, so its count can be short.", "Energies are from the valence-band top, and states are counted down to −12 eV. A shell may have gaps between its marks, so its centre is a mean and needn't be a level. Weight in a distant band can pull a mark far out, and the centre too.", "The shares of the highest filled and the lowest empty state are means over any states that are degenerate with them. Those within 0.3 eV can differ, since a flatter band nearby can outweigh that state.", "The rest of the states lies in shells that aren't named, such as most elements' outer s, or in no orbital, as between the atoms. Most metals' empty p shells aren't projected on, so their neighbours' counts and shares take in part of that weight.", "The empty d shell of Ca is projected on for the shares, and not for the counts.", "The d shell of Ca is wide enough to take in part of the neighbours' states, so its weight in the filled states can be too high.", "The remaining notes are on the crystal's structure and ground state.", "In a wide-gap oxide of Ti, V, Nb, Ta, Mo or W, the gap in r²SCAN is typically 0 to 15% below the measured edge of absorption, by our tests."], "values": {"filled_shells": {"Zr 4d": {"electrons_per_atom": 1.7, "centre_eV": -2.95, "lower_mark_eV": -4.1, "upper_mark_eV": -1.2}, "Ti 3d": {"electrons_per_atom": 1.9, "centre_eV": -3.07, "lower_mark_eV": -4.3, "upper_mark_eV": -1.2}, "O 2p": {"electrons_per_atom": 5.0, "centre_eV": -2.09, "lower_mark_eV": -4.0, "upper_mark_eV": -0.4}}, "shares_within_0.3_eV_of_the_valence_band_top_percent": {"O 2p": 95, "Ti 3d": 2, "Ca 3d": 1, "Zr 4d": 1, "the rest": 2}, "shares_within_0.3_eV_of_the_conduction_band_bottom_percent": {"Ti 3d": 88, "O 2p": 7, "Zr 4d": 3, "the rest": 2}, "shares_of_the_highest_filled_state_percent": {"O 2p": 96, "Ti 3d": 1, "Zr 4d": 1, "Ca 3d": 1, "the rest": 1}, "shares_of_the_lowest_empty_state_percent": {"Ti 3d": 91, "O 2p": 6, "Zr 4d": 1, "the rest": 2}}, "structure": {"cell": {"a": 7.208, "b": 7.234, "c": 11.358, "alpha": 81.01, "beta": 80.86, "gamma": 60.6}, "sites": [["Ca", "2i", -0.0001, 0.2545, 0.4901], ["Ca", "2i", 0.2524, -0.0005, 0.9997], ["Zr", "2i", 0.2555, 0.4982, 0.9751], ["Zr", "2i", 0.4981, 0.2566, 0.4733], ["Ti", "2i", 0.0828, 0.9789, 0.753], ["Ti", "2i", 0.1275, 0.3758, 0.7458], ["Ti", "2i", 0.3575, 0.1349, 0.2479], ["Ti", "2i", 0.3736, 0.6297, 0.2516], ["O", "2i", 0.0395, 0.3806, 0.9174], ["O", "2i", 0.0672, 0.7218, 0.2857], ["O", "2i", 0.0778, 0.3386, 0.2821], ["O", "2i", 0.1098, 0.8281, 0.9014], ["O", "2i", 0.1628, 0.894, 0.6037], ["O", "2i", 0.21, 0.3766, 0.5709], ["O", "2i", 0.2447, 0.9454, 0.222], ["O", "2i", 0.2986, 0.0561, 0.7778], ["O", "2i", 0.3396, 0.4256, 0.7915], ["O", "2i", 0.3778, 0.6183, 0.0824], ["O", "2i", 0.3803, 0.2037, 0.0737], ["O", "2i", 0.3791, 0.6245, 0.4206], ["O", "2i", 0.3827, 0.0356, 0.4158], ["O", "2i", 0.4441, 0.3357, 0.2905]], "relaxed_in": "r²SCAN", "starting_structure": "a calculated one from the Materials Project"}, "ground_state": {"method": "r²SCAN", "program": "our DFT code", "energy_above_hull_meV_per_atom": 0, "magnetic_order": "none"}, "run_times": {"this_property": ["Our DFT code, r²SCAN single point with density of states, 2 runs (44 atoms, 48 k-points, 405-point k-mesh for the density of states): 2.2 to 3.0 min each on 16 vCPUs (AMD EPYC).", "Of these, the runs added for the analysis of the shells (methods run: r²SCAN) used 36 vCPU-minutes.", "Of these, the runs added for the analysis of the band edges (methods run: r²SCAN) used 48 vCPU-minutes.", "A calculation may also rest on runs that weren't added for it."]}}